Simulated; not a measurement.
{"formula": "Cs4AuSe", "space_group": "I4_1/amd", "property": "band gap", "method": {"name": "HSE06, without phonons or spin–orbit coupling, but for the values that name the coupling", "program": "dft", "known_error": "In our tests HSE06 closed several narrow gaps, of up to 0.3 eV, and an optical one of 0.75 eV. A zero can also be false where the real crystal has a lower symmetry."}, "notes": ["The calculation keeps the crystal's symmetry, so it could miss a gap that needs orbitals or charges to order, or atoms to pair."], "values": {"band_gap_eV": 0.0, "band_gap_with_spin_orbit_eV": 0.0}, "structure": {"origin_choice": 2, "cell": {"a": 8.587, "c": 16.956}, "sites": [["Cs", "16f", 0.2616, 0, 0], ["Au", "4a", 0, 0.75, 0.125], ["Se", "4b", 0, 0.25, 0.375]], "relaxed_in": "r²SCAN", "starting_structure": "a calculated one from the Alexandria database"}, "ground_state": {"method": "r²SCAN", "program": "dft", "energy_above_hull_meV_per_atom": 36, "band_gap_eV": 0.0, "band_gap_with_spin_orbit_eV": 0.0, "magnetic_order": "none"}, "notes_on_the_results": {"notes": ["When HSE06 is made self-consistent with spin–orbit coupling, there is still no gap."]}, "run_times": {"this_property": ["HSE06 single point with band energies (12 atoms, 32 k-points, bands at 6 k-points): 47 s on 32 vCPUs (Intel Xeon).", "r²SCAN+SOC single point with band energies (12 atoms, 75 k-points, with a search for the band edges over many further k-points): 70 s on 16 vCPUs (Intel Xeon).", "HSE06+SOC single point with band energies (12 atoms, 32 k-points, bands at 1 k-point): 5.9 min on 16 vCPUs (Intel Xeon).", "Together these used 2.3 vCPU-hours."]}}